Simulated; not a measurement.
{"formula": "Mg2RhCu3", "space_group": "R-3m", "property": "optical response and colour of a metal", "method": {"name": "r²SCAN", "program": "dft", "known_error": "In our tests on 21 metals, its reflectance near 633 nm missed the measured one by 4 percentage points in the median, but by 19 to 28 in copper, TiN and AuAl₂, and in an earlier test by 38 in VN."}, "notes": ["The spectrum is that of independent particles, without local fields or spin–orbit coupling. The free electrons' damping isn't calculated, but taken as 0.1 eV. The transitions between bands are smeared by 0.1 eV, and their lifetimes, which would smooth peaks and dips, are left out.", "A reflectance is a flat surface's at normal incidence, and the colour is that of its mirror reflection in daylight. They and ε are means over polarisations. The film is free-standing and has that mean ε, and the sunlight is AM1.5G. The sphere is far smaller than the wavelength, and a value for a range is a mean over photon energy.", "r²SCAN puts the filled d bands of Cu too high, so any transitions from them begin too low, in a true metal by some tenths of an eV.", "The lowest plasmon is taken as the first energy at which ε₁ rises through zero with an ε₂ under 2, or under 5 if that zero is sharp. The strongest peak of energy loss can lie far higher. Over 8 eV ε₁ often grazes zero, so the plasmon can be many eV wide, and another zero could have counted. Its energy hasn't been tested against measurement."], "structure": {"cell": {"a": 4.829, "c": 12.87}, "sites": [["Mg", "6c", 0, 0, 0.3732], ["Rh", "3a", 0, 0, 0], ["Cu", "9d", 0.5, 0, 0.5]], "relaxed_in": "r²SCAN", "starting_structure": "a calculated one from the Alexandria database"}, "values": {"unscreened_plasma_energy_of_free_electrons_eV": 5.3, "least_unscreened_plasma_energy_over_polarisations_eV": 4.98, "polarisation_of_plasmon_and_onset": "none, as they are those of the mean ε", "lowest_plasmon_eV": 10.76, "interband_onset_eV": null, "reflectance_percent": {"450 nm": 66, "550 nm": 69, "633 nm": 67, "650 nm": 66}, "permittivity_at_633_nm": {"ε1": -11, "ε2": 24}, "interband_ε2": {"0.5 eV": 54, "0.75 eV": 36, "1 eV": 27, "1.25 eV": 37, "1.5 eV": 33, "2 eV": 23, "3 eV": 7.4, "5 eV": 5.4}, "plasmonic_quality_−ε1/ε2_at_633_nm": 0.46, "colour_CIELAB": {"L*": 86, "a*": -2, "b*": 2, "C*": 2}, "sunlight_absorbed_by_an_opaque_piece_percent": 32, "daylight_through_a_10_nm_film_percent": 21, "width_of_hyperbolic_range_eV": 0.0, "absorption_of_a_small_sphere_in_water_um2_per_um3": {"400 to 700 nm": 18, "700 to 1350 nm": 4.2}, "mean_interband_ε2_from_800_to_2500_nm": 36}, "ground_state": {"method": "r²SCAN", "program": "dft", "energy_above_hull_meV_per_atom": 14, "magnetic_order": "none"}, "notes_on_the_results": {"notes": ["The free electrons' plasma energy is 5.30 eV (5.5 across c and 5.0 along c). With the transitions between bands, the lowest plasmon lies at 10.76 eV, where the mean ε₁ rises through zero and ε₂, with the free electrons' part, is 1.6.", "Up to 8 eV, the mean ε₂ of the transitions between bands has local peaks of 54 at 0.5 eV and 36 at 1.3 eV. It is already over 1 at 0.3 eV, the lowest energy that is looked at, so no onset is given. A clear window, in which it stays under 1 just above the plasmon, is looked for only where the plasmon lies under 5 eV.", "At 633 nm, depending on the polarisation, it reflects 68% across c and 64% along c, a contrast of 4 points.", "The absorption of a small sphere of it in water has no strong, clear peak between 0.5 and 5 eV, but rises to 99 μm² per μm³ by 5 eV. The sphere's plasmon needs ε₁ near −3.5 and a small ε₂.", "From 1.03 eV to 1.35 eV, ε₁ is negative for one polarisation and positive for another. But to count as hyperbolic it has to be larger in size than ε₂ in both, and no such range is 0.05 eV wide. Within that stretch it comes nearest at 1.20 eV, where ε is −5.6 + 39i across c and 5.0 + 34i along c."]}, "run_times": {"this_property": ["r²SCAN single point with independent-particle optics (6 atoms, 9×9×9 k-mesh, 33 empty bands): 9.4 min on 4 vCPUs (AMD EPYC)."]}}